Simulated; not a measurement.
{"formula": "Cs6PbF8", "space_group": "R-3", "property": "Bader charges", "method": {"name": "r²SCAN, with Bader's analysis of the density", "program": "our DFT code", "known_error": "In our tests on over 100 crystals, our DFT code's and VASP's mean charges of an element differed by 0.01 e in the median, and by about 0.3 e at most, in perchlorates, where our DFT code's match a calculation with all the electrons."}, "notes": ["A Bader charge is not an oxidation state: in a salt it's usually smaller, and in an alloy it also counts how the atoms share the space.", "Our own script averages the atoms' charges, and gives any maximum of the density on a bond between two like atoms of a non-metal or metalloid to those atoms.", "The values leave out spin–orbit coupling.", "The remaining notes are on the crystal's structure and ground state.", "Without spin–orbit coupling, the gap in r²SCAN of a halide of Tl or Pb is typically about 10% too narrow.", "With spin–orbit coupling a gap in r²SCAN is usually too narrow, so it needn't be nearer the real one than the gap without."], "values": {"mean_charges_e": {"Cs": 0.89, "Pb": 1.54, "F": -0.86}, "mean_basin_volumes_Å3": {"Cs": 34.4, "Pb": 21.0, "F": 17.7}}, "structure": {"cell": {"a": 8.543, "c": 17.913}, "sites": [["Cs", "18f", 0.0207, 0.4117, 0.9129], ["Pb", "3a", 0, 0, 0], ["F", "6c", 0, 0, 0.3388], ["F", "18f", 0.0102, 0.2422, 0.0789]], "relaxed_in": "r²SCAN", "starting_structure": "a calculated one from the Alexandria database"}, "ground_state": {"method": "r²SCAN", "program": "our DFT code", "energy_above_hull_meV_per_atom": 36, "magnetic_order": "none"}, "notes_on_the_results": {"notes": ["The basins leave out 2% of the cell, where the density is under 0.001 electrons per bohr³."]}, "run_times": {"this_property": ["Our DFT code, r²SCAN single point with Bader charges (15 atoms, 5×5×5 k-mesh): 36 s on 4 vCPUs (Intel Xeon)."]}}